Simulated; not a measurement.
{"formula": "FeAl2Se3S", "space_group": "P1", "property": "lattice thermal conductivity", "of": {"temperature_K": 300}, "method": {"name": "the phonons' Boltzmann equation with three-phonon, four-phonon and isotope scattering but none by spins, and wave-like tunnelling between branches, on forces from r²SCAN", "program": "The DFT code, phono3py 4.13 and FourPhonon 1.3, with our own scripts for the force constants", "known_error": "In our test of r²SCAN near 300 K on 44 crystals that are bonded in three dimensions, it lay typically 13% above single crystals' measured values and 50% above polycrystals', and one in ten was off by a factor of 2. None of those was a metal or a magnet, or held hydrogen."}, "notes": ["Se and S are ordered here on sites with like surroundings, over which a real sample may mix them at random. The conductivity is the ordered model's. Scattering by disorder is left out, so the disordered alloy's may be several times lower, above all where it mixes unlike masses.", "The conductivity is a mean over directions, for the perfect lattice as it is at 0 K, whether or not that survives to this temperature.", "The force constants were fitted to the forces in 142 randomly displaced supercells, with Born charges found by perturbation theory with PBEsol+U, on the crystal as relaxed in that, with a U of 3.5 eV on Fe.", "The forces are those of the antiferromagnetic state that was calculated, at 0 K. Heat that the spins carry is left out, and so is their scattering of phonons. That scattering would lower the lattice's part, above all where the spins are disordered. In our test at 300 K, MnF₂, MnO and MnTe, and NiO and Fe₂O₃ with a U, came out at 0.7 to 1.4 times their measured conductivities, but Cr₂O₃ at 3.4 times.", "The strongest bonds set the cubic forces' share, which says little of a loosely held atom.", "The carriers' medians are weighted by the heat that each mode carries, and that of the free path needn't be the product of the other two. These medians follow whichever modes still carry the heat, so more scattering can raise them.", "Branches are counted from the lowest at each wavevector.", "The phonons' mesh has 1,573 wavevectors, and a listed mode's share of the heat is that of all its equivalent wavevectors together. The modes nearest Γ also stand for the longer waves that the mesh misses, so their shares, and those of the lowest frequencies, depend on the mesh.", "Tunnelling between branches is in the conductivity, and is left out of the shares of the heat and of the medians.", "The grains' walls are taken to scatter every phonon. The values by axis within one grain include tunnelling.", "An element's sites are numbered in the order in which the structure lists them.", "The heat capacity and the diffusivity too are the vibrations' alone.", "Wavevectors q are in the reciprocal axes of the conventional cell.", "The remaining notes are on the crystal's structure and ground state.", "r²SCAN can choose the wrong magnetic order, or give one to a crystal that really has none."], "caution": "The crystal's structure or ground state is in some doubt; see the notes after the results.", "structure": {"cell": {"a": 5.559, "b": 5.622, "c": 6.581, "alpha": 115.2, "beta": 114.11, "gamma": 90.72}, "sites": [["Fe", "1a", 0, 0, 0], ["Al", "1a", 0.5156, 0.5148, 0.0051], ["Al", "1a", 0.7574, 0.269, 0.5118], ["Se", "1a", 0.1368, 0.1341, 0.7443], ["Se", "1a", 0.3894, 0.882, 0.2686], ["Se", "1a", 0.8932, 0.4051, 0.2689], ["S", "1a", 0.6382, 0.6209, 0.7582]], "relaxed_in": "r²SCAN", "starting_structure": "a calculated one from the Open Quantum Materials Database"}, "values": {"conductivity_W_per_m_K": 7.2, "conductivity_by_axis_W_per_m_K": {"a": 6.4, "b": 6.7, "c": 7.6}, "principal_conductivities_W_per_m_K": [6.4, 6.7, 8.7], "isotopically_pure_conductivity_W_per_m_K": 7.4, "conductivity_in_100_nm_grains_W_per_m_K": 3.6, "conductivity_by_axis_within_one_100_nm_grain_W_per_m_K": {"a": 3.2, "b": 3.4, "c": 3.9}, "frequency_below_which_heat_is_carried_in_100_nm_grains_cm-1": {"50%": 52, "90%": 113}, "percent_of_heat_by_the_lowest_three_branches_in_100_nm_grains": 77, "lattice_thermal_diffusivity_mm2_per_s": 4.6, "isochoric_heat_capacity_MJ_per_m3_K": 1.58, "heat_carriers": {"median_free_path_nm": 110, "median_speed_km_per_s": 2.5, "median_lifetime_ps": 38, "percent_of_heat_capacity_that_carries_half_the_heat": 0.91}, "frequency_below_which_heat_is_carried_cm-1": {"50%": 41, "90%": 87}, "percent_of_heat_by_frequency_cm-1": {"0 to 20": 15, "20 to 40": 34, "40 to 60": 30, "60 to 80": 10, "80 to 100": 4, "100 to 120": 3, "over 120": 4}, "percent_of_heat_by_branch": {"1": 34, "2": 31, "3": 23, "4": 2, "5": 1, "6": 2, "7 to 21": 6}, "modes_that_carry_the_most_heat": [{"branch": 1, "at": "q = (0, 1/11, 0)", "equivalent_wavevectors": 2, "frequency_cm-1": 13, "speed_km_per_s": 2.8, "lifetime_ps": 240, "percent_of_heat": 1.6}, {"branch": 1, "at": "q = (1/13, 0, 0)", "equivalent_wavevectors": 2, "frequency_cm-1": 10, "speed_km_per_s": 3.3, "lifetime_ps": 200, "percent_of_heat": 1.6}, {"branch": 3, "at": "q = (0, 1/11, −1/11)", "equivalent_wavevectors": 2, "frequency_cm-1": 26, "speed_km_per_s": 4.3, "lifetime_ps": 99, "percent_of_heat": 1.5}, {"branch": 3, "at": "q = (1/13, 0, 0)", "equivalent_wavevectors": 2, "frequency_cm-1": 23, "speed_km_per_s": 4.4, "lifetime_ps": 100, "percent_of_heat": 1.5}, {"branch": 1, "at": "q = (0, 1/11, −1/11)", "equivalent_wavevectors": 2, "frequency_cm-1": 12, "speed_km_per_s": 2.9, "lifetime_ps": 180, "percent_of_heat": 1.4}, {"branch": 3, "at": "q = (0, 0, 1/11)", "equivalent_wavevectors": 2, "frequency_cm-1": 23, "speed_km_per_s": 4.0, "lifetime_ps": 110, "percent_of_heat": 1.3}, {"branch": 3, "at": "q = (0, 1/11, 0)", "equivalent_wavevectors": 2, "frequency_cm-1": 28, "speed_km_per_s": 4.5, "lifetime_ps": 70, "percent_of_heat": 1.2}, {"branch": 1, "at": "q = (1/13, 0, −1/11)", "equivalent_wavevectors": 2, "frequency_cm-1": 11, "speed_km_per_s": 2.2, "lifetime_ps": 300, "percent_of_heat": 1.1}], "heat_capacity_weighted_anharmonic_linewidth_percent_of_frequency": 0.98, "cubic_forces_at_classical_thermal_displacements_percent_of_harmonic": 18, "four_phonon_percent_of_heat_carrying_phonons_scattering": 9, "tunnelling_percent_of_conductivity": 1}, "ground_state": {"method": "r²SCAN", "program": "dft", "energy_above_hull_meV_per_atom": 18, "magnetic_order": "antiferromagnetic"}, "notes_on_the_results": {"notes": ["The direction of the lowest principal value lies 19° from a.", "The conductivity would be 10% higher without four-phonon scattering, and unchanged in the relaxation-time approximation.", "Our own correction for the longest sound waves, which phono3py's mesh samples poorly, gives 12% of the conductivity.", "By the fitted force constants, the lowest optical mode at Γ is 87 cm⁻¹, with 71% of its kinetic energy on Se (32% on Se2 and 25% on Se3) and 20% on Fe; and the lowest mode of the waves that double the cell, at q = (0, 1/2, 0), is 51 cm⁻¹, with 64% of its kinetic energy on Se (27% on Se1 and 23% on Se3), 21% on Fe and 11% on Al. A mode can be low because its atoms are heavy, so these shares needn't show which atom is held most loosely.", "A separate calculation of its harmonic spectrum, by frozen waves, found no imaginary mode at its own wavevectors.", "The remaining notes are on the crystal's structure and ground state.", "Without a U, the gap in r²SCAN of a compound with moments on an open d shell can be several times too narrow."]}, "run_times": {"this_property": ["Drawing of randomly displaced supercells: 2 s on 4 vCPUs (Intel Xeon).", "r²SCAN single point, 146 runs (spin-polarised): from 30 s (42 atoms, 2×2×2 k-mesh) to 6.8 min (70 atoms, 12 k-points) on 16 vCPUs (Intel Xeon), summing to 4.3 h.", "PBEsol+U single point, 4 runs (14 atoms, spin-polarised): from 24 s (18 k-points, light settings) to 61 s (32 k-points) on 4 vCPUs (Intel Xeon), summing to 2.7 min.", "PBEsol+U single point (14 atoms, 140 k-points, spin-polarised): 22 s on 16 vCPUs (Intel Xeon).", "PBEsol+U search for the lowest filling of the orbitals, 2 runs (14 atoms, 12 k-points, spin-polarised, light settings): 47 s to 1.7 min each on 4 vCPUs (Intel Xeon).", "PBEsol+U relaxation (14 atoms, 32 k-points, spin-polarised, 6 steps): 19 s on 16 vCPUs (Intel Xeon).", "PBEsol+U single point with band energies, 2 runs (14 atoms, 140 k-points, spin-polarised): 26 s (bands at 21 k-points) and 48 s (bands at 101 k-points) on 16 vCPUs (Intel Xeon).", "PBEsol+U DFPT permittivity and Born charges with their ground state (14 atoms, 60 k-points, 480-point k-mesh for the field's response in a reduced basis, spin-polarised): 7.8 min on 32 vCPUs (Intel Xeon).", "phono3py and FourPhonon, phonon Boltzmann transport with three-phonon scattering and randomly sampled four-phonon processes, after a fit of force constants to given forces (7 atoms, 1,573 three-phonon q-points): 10 min on 16 vCPUs (AMD EPYC).", "Together these used 77 vCPU-hours."]}}